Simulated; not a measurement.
{"formula": "KVO2(IO3)2", "space_group": "P2_1/c", "property": "electric field gradients and quadrupole couplings", "method": {"name": "r²SCAN", "program": "dft", "known_error": "In our tests on 74 crystals, 83 quadrupole couplings of various elements lay typically 10% from the measured ones, and within 25% four times in five, though small ones can be far off."}, "notes": ["The gradients are for atoms at rest. Vzz is the tensor's principal value of largest size. A coupling is the size of eQVzz/h, for the isotope's tabulated quadrupole moment Q (Stone, IAEA, INDC(NDS)-0833, 2021). A site's number counts its element's sites in the structure's order.", "Spin–orbit coupling is left out, which can move the gradients at and beside I. In our tests it moved some heavy elements' by next to nothing, and Bi's in Bi₂Se₃ by over half.", "The remaining notes are on the crystal's structure and ground state.", "In a chromate or an alkali metal's vanadate, the gap in r²SCAN can be too wide, as four were by 15 to 23% in our tests."], "caution": "Some of these results are doubtful; see the notes after them.", "values": {"sites": {"K": {"Vzz_1e21_V_per_m2": -1.52, "asymmetry": 0.56, "isotope": "39K", "quadrupole_coupling_size_MHz": 2.22, "highest_NQR_line_MHz": 1.17}, "V": {"Vzz_1e21_V_per_m2": 5.27, "asymmetry": 0.99, "isotope": "51V", "quadrupole_coupling_size_MHz": 6.63, "highest_NQR_line_MHz": 1.27}, "I1": {"Vzz_1e21_V_per_m2": -53.9, "asymmetry": 0.24, "Vzz_axis": "at 49° to its shortest bond (to O)", "isotope": "127I", "quadrupole_coupling_size_MHz": 896, "highest_NQR_line_MHz": 266}, "I2": {"Vzz_1e21_V_per_m2": -58.4, "asymmetry": 0.26, "Vzz_axis": "at 53° to its shortest bond (to O)", "isotope": "127I", "quadrupole_coupling_size_MHz": 972, "highest_NQR_line_MHz": 288}, "O1": {"Vzz_1e21_V_per_m2": 14.9, "asymmetry": 0.19, "isotope": "17O", "quadrupole_coupling_size_MHz": 9.21, "highest_NQR_line_MHz": 2.75}, "O2": {"Vzz_1e21_V_per_m2": 13.6, "asymmetry": 0.38, "isotope": "17O", "quadrupole_coupling_size_MHz": 8.44, "highest_NQR_line_MHz": 2.46}, "O3": {"Vzz_1e21_V_per_m2": 13.7, "asymmetry": 0.4, "isotope": "17O", "quadrupole_coupling_size_MHz": 8.5, "highest_NQR_line_MHz": 2.48}, "O4": {"Vzz_1e21_V_per_m2": -3.54, "asymmetry": 0.81, "isotope": "17O", "quadrupole_coupling_size_MHz": 2.19, "highest_NQR_line_MHz": 0.597}, "O5": {"Vzz_1e21_V_per_m2": 13.4, "asymmetry": 0.18, "isotope": "17O", "quadrupole_coupling_size_MHz": 8.32, "highest_NQR_line_MHz": 2.48}, "O6": {"Vzz_1e21_V_per_m2": 14.6, "asymmetry": 0.09, "isotope": "17O", "quadrupole_coupling_size_MHz": 9.03, "highest_NQR_line_MHz": 2.7}, "O7": {"Vzz_1e21_V_per_m2": 14.2, "asymmetry": 0.31, "isotope": "17O", "quadrupole_coupling_size_MHz": 8.81, "highest_NQR_line_MHz": 2.59}, "O8": {"Vzz_1e21_V_per_m2": 3.76, "asymmetry": 0.93, "isotope": "17O", "quadrupole_coupling_size_MHz": 2.33, "highest_NQR_line_MHz": 0.623}}}, "structure": {"cell": {"a": 9.475, "b": 5.212, "c": 16.266, "beta": 110}, "sites": [["K", "4e", 0.0839, 0.2232, 0.4082], ["V", "4e", 0.2977, 0.721, 0.3128], ["I", "4e", 0.225, 0.2248, 0.1781], ["I", "4e", 0.4382, 0.681, 0.0719], ["O", "4e", 0.0716, 0.2369, 0.0777], ["O", "4e", 0.1535, 0.5494, 0.7242], ["O", "4e", 0.1578, 0.0339, 0.7396], ["O", "4e", 0.2607, 0.6774, 0.4022], ["O", "4e", 0.2991, 0.6907, 0.1253], ["O", "4e", 0.3804, 0.1237, 0.5169], ["O", "4e", 0.3953, 0.0593, 0.3366], ["O", "4e", 0.4513, 0.5634, 0.3207]], "relaxed_in": "r²SCAN", "starting_structure": "a measured one from the Crystallography Open Database"}, "ground_state": {"method": "r²SCAN", "program": "dft", "energy_above_hull_meV_per_atom": 0, "magnetic_order": "none"}, "notes_on_the_results": {"notes": ["By Löwdin's projections, I1's p orbital along the axis of Vzz holds 1.14 electrons, and the two across it 0.85 each on average; I2's p orbital along the axis of Vzz holds 1.16 electrons, and the two across it 0.83 each on average. These counts move charge from anions to cations, so they compare only between sites with like neighbours, and to about 0.03 electron. In our tests such counts followed large changes of a gradient, but not always those of about 10%.", "Where the asymmetry is near 1, Vzz's sign and axis say little."]}, "run_times": {"this_property": ["r²SCAN single point with electric field gradients (48 atoms, 60 k-points): 44 s on 16 vCPUs (Intel Xeon).", "r²SCAN single point (48 atoms, 60 k-points): 2.1 min on 16 vCPUs (Intel Xeon).", "Together these used 45 vCPU-minutes."]}}